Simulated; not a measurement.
{"formula": "Ca2N", "space_group": "R-3m", "property": "the thermal expansion, the Grüneisen parameter, and the volume and bulk modulus when warm", "method": {"name": "quasi-harmonic phonons, starting from the crystal as relaxed in r²SCAN+rVV10", "program": "The DFT code; the learned potential PET-OMAD; the learned potential PET-MAD; the learned potential PET-OMat", "settings": {"functional": "r2SCAN", "axes": false}, "run_in": "r²SCAN+rVV10", "by_quantity": ["bulk modulus: r²SCAN+rVV10, Reuss's bound at 300 K", "Grüneisen parameter: r²SCAN+rVV10, quasi-harmonic to first order, at 300 K", "heat capacity: r²SCAN+rVV10, quasi-harmonic to first order, at constant pressure, with the electrons' part, if any, at 300 K", "linear thermal expansion: r²SCAN+rVV10, quasi-harmonic to first order, at 300 K; a mean over directions", "mean linear thermal expansion: r²SCAN+rVV10, quasi-harmonic to first order; a mean over directions"], "in_general": "Phonons at a few wavevectors are calculated with the crystal pulled and pushed, after relaxing it in the chosen functional. Grüneisen's relation gives the expansion, at the volume of 0 K. Further anharmonicity and magnetic disorder are left out. For 50 simple crystals at 300 K, PBEsol and r²SCAN were typically 5–10% off measurement, and one time in ten a quarter off (Adachi, 2009; Corruccini and Gniewek, 1961; others). The DFT code gives the forces and stresses. Our own scripts take the compliance and the phonons by finite differences, and sum over the modes. Learned potentials, on structures that they relaxed, usually guide the choice of wavevectors and swelling.", "caveats": ["Learned potentials only chose its wavevectors and screened its stability.", "This first-order formula was chosen here over the full quasi-harmonic one because it matched measured expansions better, and this crystal may have been among those compared."]}, "caution": "Some of these results are doubtful; see the notes after them.", "values": {"mean_linear_thermal_expansion_at_300_K_by_r²SCAN+rVV10_in_10⁻⁶/K": 10.2, "mean_linear_thermal_expansion_from_300_to_1000_K_by_r²SCAN+rVV10_in_10⁻⁶/K": 11.1, "mean_Grüneisen_parameter_at_300_K_by_r²SCAN+rVV10": 0.68, "thermal_pressure_coefficient_at_300_K_by_r²SCAN+rVV10_in_MPa/K": 1.04, "Reuss_bulk_modulus_at_300_K_by_r²SCAN+rVV10_in_GPa": "33.3 (and 34.9 at 0 K without vibrations)", "heat_capacity_at_constant_pressure_at_300_K_by_r²SCAN+rVV10_in_J/(K·mol_of_atoms)": 22.1, "volume_at_300_K_with_vibrations_by_r²SCAN+rVV10_in_Å³_per_atom": "23.97 (and 23.68 without them)", "mean_linear_thermal_expansion_at_300_K_in_the_full_quasi-harmonic_approximation_by_r²SCAN+rVV10_in_10⁻⁶/K": 10.5, "share_of_the_positive_part_of_the_expansion_at_300_K_that_modes_with_a_negative_Grüneisen_parameter_cancel_by_r²SCAN+rVV10_in_%": 0}, "structure": {"cell": {"a": 3.58, "c": 19.207}, "sites": [["Ca", "6c", 0, 0, 0.2685], ["N", "3a", 0, 0, 0]], "relaxed_in": "r²SCAN+rVV10", "starting_structure": "a measured one from the Crystallography Open Database"}, "notes_on_the_results": {"notes": ["Thermal expansion, quasi-harmonic to first order, in the DFT code with r²SCAN+rVV10. The phonons are frozen waves at the 19 distinct wavevectors of a superlattice 17.9 Å across, in supercells of up to 15 atoms, with the crystal pulled and pushed by up to 0.8%. The modes that bend and part the layers lie in a small part of the zone, so our own scripts interpolate the force constants to a dense mesh, leaving out the long-range field of any polar mode. As a check, a set that samples the zone more coarsely (the 8 distinct wavevectors of a superlattice 14.3 Å across, in supercells of up to 12 atoms) gives a mean coefficient of 10.2 × 10⁻⁶/K and a mean Grüneisen parameter of 0.68.", "At 300 K the mean linear coefficient is 10.2 × 10⁻⁶/K. The mean coefficient is 5.0 at 100 K, 8.8 at 200 K, 10.7 at 400 K, 11.0 at 500 K, 11.2 at 700 K, 11.3 at 1000 K and 11.3 at 1300 K, and averages 11.1 from 300 to 1000 K. The modes and the stiffness are kept as at 0 K, so a real crystal's coefficient usually rises further when hot.", "At 300 K the coefficient is the mean Grüneisen parameter, 0.68, times the heat capacity, 1.53 J/(K cm³), over three times the bulk modulus, 34.0 GPa by Reuss's bound, all at the volume that zero-point motion gives at 0 K. The first two multiply to the thermal pressure coefficient, by which the pressure rises at fixed volume: 1.04 MPa/K. The full quasi-harmonic approximation, which lets the crystal soften as it swells and here, as a simplification, takes each frequency as a straight line in the strain, gives 10.5 × 10⁻⁶/K, which is no surer.", "The lowest third of the modes, at 140 cm⁻¹ on average and with 93% of their kinetic energy on Ca, have a Grüneisen parameter of 0.73, and add 4.0 × 10⁻⁶/K to the mean coefficient. For the middle third (236 cm⁻¹, 97% on Ca) those are 0.59 and 3.0, and for the highest (380 cm⁻¹, 90% on N) 0.75 and 3.3. In the coarser set of wavevectors the parameters differ from these by up to 0.01, and the frequencies by up to 1%. The electrons add −0.1 × 10⁻⁶/K to the mean coefficient. Modes with a negative Grüneisen parameter cancel under 1% of what the rest adds. In the coarser set that share is 0%.", "Zero-point motion changes the static crystal's volume by +0.62%, and warming to 300 K by a further +0.57%, which makes 23.97 Å³ per atom. That takes the bulk modulus from the static crystal's 34.9 GPa to 33.3. The heat capacity at 300 K is 22.0 J/(K·mol of atoms) at constant volume, and 22.1 at constant pressure. Of each, 0.2 is the electrons'.", "The calculated modes' frequencies follow, in cm⁻¹ at the volume of 0 K, with each one's Grüneisen parameter under an even pressure in brackets. At Γ: 2 × 174 (0.73), 307 (0.60), 2 × 329 (0.98), 421 (0.77). At q = (0, 0, 3/5): 2 × 12 (3.40), 49 (2.66), 2 × 173 (0.72), 302 (0.57), 2 × 329 (0.98), 413 (0.72). At q = (0, 0, 6/5): 2 × 20 (3.30), 76 (3.49), 2 × 173 (0.69), 294 (0.46), 2 × 329 (0.98), 398 (0.59). At q = (1/5, 0, 1/5): 57 (1.09), 87 (0.32), 136 (0.68), 179 (0.61), 212 (0.68), 271 (0.86), 330 (0.99), 390 (0.68), 435 (0.55). At q = (0, 1/5, 2/5): 61 (1.18), 86 (0.29), 137 (0.68), 179 (0.62), 212 (0.70), 271 (0.85), 330 (0.99), 389 (0.71), 433 (0.53). At q = (0, 1/5, 1): 81 (1.66), 87 (0.42), 140 (0.61), 178 (0.59), 210 (0.72), 269 (0.70), 330 (0.99), 379 (0.63), 440 (0.63). At q = (1/5, 0, 7/5): 89 (0.52), 89 (1.81), 141 (0.61), 177 (0.56), 209 (0.69), 268 (0.62), 330 (0.99), 374 (0.57), 444 (0.69). At q = (1/5, 0, 4/5): 77 (1.43), 89 (0.47), 138 (0.69), 177 (0.57), 210 (0.66), 269 (0.75), 330 (0.99), 380 (0.60), 442 (0.66). At q = (2/5, 0, 2/5): 138 (0.73), 148 (0.53), 179 (0.28), 189 (1.05), 256 (0.69), 283 (0.47), 326 (0.64), 331 (1.01), 477 (0.59). At q = (0, 2/5, 1/5): 134 (0.68), 146 (0.48), 180 (0.31), 190 (0.88), 260 (0.81), 282 (0.46), 325 (0.65), 331 (1.02), 475 (0.57). At q = (0, 2/5, 4/5): 139 (0.47), 146 (0.54), 180 (0.27), 192 (0.62), 259 (0.81), 280 (0.56), 319 (0.68), 331 (1.02), 477 (0.57). At q = (0, 2/5, 7/5): 145 (0.44), 148 (0.63), 179 (0.20), 190 (0.58), 256 (0.72), 279 (0.61), 317 (0.68), 331 (1.02), 481 (0.60). At q = (2/5, 0, 1): 144 (0.54), 149 (0.64), 178 (0.20), 188 (0.92), 254 (0.63), 281 (0.54), 321 (0.66), 331 (1.02), 481 (0.62). At q = (1/5, 1/5, 3/5): 117 (0.67), 151 (0.63), 177 (0.94), 206 (0.40), 240 (0.53), 266 (0.71), 327 (0.76), 362 (0.83), 464 (0.58). At q = (1/5, 1/5, 0): 114 (0.86), 151 (0.58), 174 (1.01), 207 (0.43), 242 (0.53), 267 (0.70), 328 (0.77), 365 (0.84), 460 (0.55). At q = (1/5, 1/5, 6/5): 122 (0.39), 152 (0.79), 181 (0.80), 205 (0.29), 236 (0.56), 266 (0.72), 324 (0.74), 358 (0.83), 470 (0.62). At q = (2/5, 1/5, 1/5): 168 (0.77), 176 (0.66), 177 (0.92), 221 (0.35), 253 (0.55), 277 (0.47), 299 (0.79), 377 (0.79), 458 (0.62). At q = (1/5, 2/5, 2/5): 171 (0.09), 174 (0.96), 177 (0.96), 219 (0.28), 257 (0.63), 275 (0.54), 297 (0.82), 378 (0.78), 458 (0.62). At q = (1/5, 2/5, 1): 171 (−0.13), 174 (0.94), 180 (0.99), 217 (0.23), 259 (0.69), 273 (0.57), 296 (0.85), 379 (0.78), 457 (0.61). Here q is in the reciprocal axes of the conventional cell.", "In DFT the crystal is stable at the wavevectors that were calculated, at the volume that it has at rest, and hasn't been tested elsewhere. The electrons are smeared by 0.25 eV, which can hide an instability that comes from states near the Fermi level. The crystal is stable throughout the zone in the learned potentials PET-OMAD, PET-MAD and PET-OMat, on structures that the potentials relaxed and DFT didn't. Left out are defects, melting and other changes of phase, and any anharmonicity beyond the modes' shift with strain. In our test in r²SCAN+rVV10 on four simple layered crystals, none of them a halide, the mean coefficient was up to 15% off the measured one, and an axis's up to a third."], "on_the_method": {"caveats": ["The crystal is stable throughout the zone in the learned potentials PET-OMAD, PET-MAD and PET-OMat, on structures that the potentials relaxed and DFT didn't. Left out are defects, melting and other changes of phase, and any anharmonicity beyond the modes' shift with strain. In our test in r²SCAN+rVV10 on four simple layered crystals, none of them a halide, the mean coefficient was up to 15% off the measured one, and an axis's up to a third."]}}, "run_times": {"this_calculation": ["The learned potential PET-OMAD, relaxation, and quasi-harmonic phonons in supercells (3-atom unit cell): 23 s on 4 vCPUs (AMD EPYC).", "The learned potential PET-MAD, relaxation, and quasi-harmonic phonons in supercells (3-atom unit cell): 28 s on 4 vCPUs (AMD EPYC).", "The learned potential PET-OMat, relaxation, and quasi-harmonic phonons in supercells (3-atom unit cell): 21 s on 4 vCPUs (AMD EPYC).", "r²SCAN+rVV10 single point, 38 runs: from 8 s (3 atoms, 2,048 k-points) to 22 s (6 atoms, 216 k-points) on 4 vCPUs, summing to 9.6 min.", "r²SCAN+rVV10 single point, 144 runs: from 8 s (12 atoms, 108 k-points) to 37 s (15 atoms, 90 k-points) on 16 vCPUs, summing to 32 min.", "Together these used 9.4 vCPU-hours."]}}